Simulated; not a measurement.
{"formula": "Y3Ag2Al7", "space_group": "R-3m", "property": "dilute substitutional solute", "of": {"solute": "In"}, "method": {"name": "r²SCAN supercell, relaxed in a fixed cell and corrected for its strain", "program": "dft", "known_error": "In pure non-magnetic metals, plain r²SCAN missed 22 measured heats of solution by 0.13 eV on average and up to 0.5, 32 changes of volume by 0.6 Å³ and up to 3.8, with transition metals' the worst, and 18 bindings with a vacancy by 0.07 eV and up to 0.2, and all three heats at saturation were 0.3 to 0.7 eV too high; no compound was checked."}, "notes": ["One atom of In took the place of one of Al or Y or Ag in a supercell of 48 atoms that repeats every 10.8 Å, and the atoms were relaxed in the fixed cell. Each of five unlike sites was calculated.", "An element's sites are numbered in the order in which the structure lists them."], "structure": {"cell": {"a": 5.536, "c": 26.249}, "sites": [["Y", "3a", 0, 0, 0], ["Y", "6c", 0, 0, 0.1423], ["Ag", "6c", 0, 0, 0.3356], ["Al", "3b", 0, 0, 0.5], ["Al", "18h", 0.1631, 0.8369, 0.2501]], "relaxed_in": "r²SCAN", "starting_structure": "a calculated one from the Materials Cloud three-dimensional crystals database, as copied in the data set Massive Atomic Diversity"}, "values": {"replaces": "Al", "site": ["Al", "18h", 0.1631, 0.8369, 0.2501], "heat_of_solution_from_its_element_eV": -0.08, "chemical_potential_of_the_replaced_atom_for_that_heat_from_its_element_eV": -0.44, "heat_of_solution_at_saturation_eV": 0.34, "change_of_volume_Å3_per_solute_atom": 7.1}, "ground_state": {"method": "r²SCAN", "program": "dft", "energy_above_hull_meV_per_atom": 0, "magnetic_order": "none"}, "notes_on_the_results": {"notes": ["Its heat of solution on Al2 is −0.08 eV, counted from tetragonal In (space group I4/mmm), so dissolving it gives off heat. That is for the growth of the host that favours the solute most, with a chemical potential, counted from the element at 0 K, of −0.44 eV for Al, in equilibrium with solid YAl₂ from the Materials Project and solid Y₂Ag₄Al₃ from our own calculations. The heat would be −0.04 eV on Al1, 0.34 eV on Y2, 0.51 eV on Ag and 0.91 eV on Y1, in the growth that favours each. So those differences needn't be site preferences. The In prefers the site of Al2 to that of Ag by 0.74 eV where the host is grown poorest in Al, the site of Y2 to that of Al2 by 0.01 eV where it is poorest in Y, and the site of Al2 to that of Ag by 0.28 eV where it is poorest in Ag. At saturation the heat on Al2 is 0.34 eV, with chemical potentials, counted from the elements at 0 K, of −0.30 eV for In and −0.31 eV for Al, in equilibrium with solid YIn₃ from the Materials Project, solid Y₂Ag₄Al₃ from our own calculations and solid Y₂AgIn₃ (structure by analogy). That heat depends on how stable solid Y₂Ag₄Al₃ and solid Y₂AgIn₃ really are, for which only a predicted structure was used. The higher the heat at saturation, the less dissolves.", "With the In on Al2, relaxing moves the nearest atoms: 2 Ag by 0.09 Å outwards; 5 Al by 0.06 Å outwards on average; 2 Y by 0.02 Å outwards. The In stays on the site, and as nearest neighbours has 5 Al at 2.76 to 2.89 Å, 2 Ag at 2.77 to 2.81 Å and 3 Y at 3.20 to 3.25 Å. By the cell's stress and the host's bulk modulus, each atom of In would swell the crystal by 7.1 Å³, or 37% of a mean atom's volume. For the fixed cell's strain, 0.01 eV has been taken off its energy there. This state has no moments, and no run started with one on the solute.", "On Al1 the In would change the volume by +6.9 Å³, and has 6 Al at 2.80 Å and 6 Y at 3.28 Å. On Y2 it would change the volume by −1.8 Å³, and has 12 Al at 3.11 to 3.54 Å and 4 Y at 3.43 to 3.48 Å. On Ag it would change the volume by +6.9 Å³, and has 6 Al at 2.76 to 2.81 Å, 3 Ag at 3.21 Å and 3 Y at 3.23 Å. On Y1 it would change the volume by +2.9 Å³, and has 6 Ag at 3.14 Å, 12 Al at 3.59 Å and 2 Y at 3.61 Å.", "No site between the atoms was calculated. Each cell was relaxed again after the In had been pushed 0.3 Å off its place, so that no symmetry could hold it. That gained no more than 0.02 eV. A lower form may still have been missed. Zero-point motion and the entropy of vibrations are left out."]}, "run_times": {"this_property": ["Choice of a supercell: 3 s on 16 vCPUs (AMD EPYC).", "r²SCAN single point (12 atoms, 784 k-points): 12 s on 16 vCPUs (AMD EPYC).", "r²SCAN single point, 12 runs: from 7 s (12 atoms, 784 k-points) to 1.7 min (48 atoms, 196 k-points) on 16 vCPUs (AMD EPYC), summing to 6.8 min.", "r²SCAN relaxation in a fixed cell, 15 runs (48 atoms, 16 k-points): from 12 s to 33 s (both of those: 5 steps) on 16 vCPUs (AMD EPYC), summing to 5.2 min.", "Together these used 3.3 vCPU-hours.", "Its runs, timed or not, include those on the perfect crystal, but not any shared ones behind its elements' energies and its competing phases."]}}